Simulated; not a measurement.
{"formula": "Ga2S3", "space_group": "Cc", "property": "point defect", "of": {"defect": "Si on Ga's site", "site": ["Ga", "4a", 0.159, 0.4024, 0.4902]}, "method": {"name": "r²SCAN supercell at one k-point, searched from several starting structures in PBEsol, corrected for its size, and set against HSE06's band edges", "program": "VASP 6.6.1, with our DFT code for the band edges and the permittivity, and pydefect 0.10.1 for the correction", "known_error": "Twenty donors' levels were 0.15 eV from measured ones on average, but the seven deeper than 0.1 eV were 0.4 off and the worst 1.4; formation energies were 0.5 eV off for Schottky and Frenkel pairs, nearly all in halides, and a like calculation of neutral oxygen vacancies was 0.8 eV off."}, "notes": ["Charges from +1 to −1 were calculated, in a supercell of 50 atoms whose images lie 9.7 Å apart. There, at one mean-value k-point, away from Γ, VASP relaxed eleven defect structures with PBEsol, and then, with r²SCAN, the best at each charge that the defect held. A relaxation stops, often at its first step in the second functional, once it is predicted to gain under 4 meV more in the first or 8 meV in the second, and that gain is counted. One that runs out of steps may have up to 50 meV left. The size correction (after Kumagai and Oba) uses a static permittivity of 7.8 to 11.7 by axis. Of two sites it is on the one that is lowest at a charge of +1, by 0.01 eV in PBEsol. Its other charges were started only there, and on another site its levels may differ.", "The remaining notes are on the crystal's structure and ground state.", "The gap in r²SCAN is typically 20 to 30% too narrow, by our tests."], "caution": "Some of these results are doubtful; see the notes after them.", "values": {"host_band_gap_eV": 2.94, "stable_charges": [1, -1], "further_charges_may_be_stable": true, "transition_levels": [{"charges": "+1/-1", "above_valence_band_eV": 2.33, "below_conduction_band_eV": 0.61}], "formation_energy_with_fermi_level_at_valence_band_top_eV": {"+1": -0.75, "-1": 3.92}, "formation_energy_with_fermi_level_in_mid_gap_eV": 0.72, "growth_for_these_energies": {"favours_the_defect": "most", "chemical_potentials_from_elements_at_0_K_eV": {"Si": -0.37, "Ga": -0.6}, "in_equilibrium_with": ["solid GaS from the Materials Project", "solid SiS₂ from the Materials Project"]}}, "structure": {"cell": {"a": 11.254, "b": 6.459, "c": 7.059, "beta": 121.07}, "sites": [["Ga", "4a", 0, 0.0663, 0], ["Ga", "4a", 0.159, 0.4024, 0.4902], ["S", "4a", 0.0304, 0.4128, 0.1076], ["S", "4a", 0.202, 0.0894, 0.6343], ["S", "4a", 0.3631, 0.4129, 0.117]], "relaxed_in": "r²SCAN", "starting_structure": "a measured one from the Crystallography Open Database"}, "ground_state": {"method": "r²SCAN", "program": "our DFT code", "energy_above_hull_meV_per_atom": 0, "magnetic_order": "none"}, "notes_on_the_results": {"notes": ["Aligned by the mean electrostatic potential, HSE06's valence-band top lies 0.42 eV below r²SCAN's, and its conduction-band bottom 0.20 eV above r²SCAN's, whose gap is 2.33 eV with the supercell's settings. Unless it is said below, a deep level stays put while those edges move, so its depth changes by that edge's shift.", "The level (+1/−1) takes more than one electron at once, but there the charge 0 lies 0.06 eV higher with its electron self-trapped (and its self-interaction taken out), so near that a negative U isn't shown.", "At a charge of +1, it has 4 S at 2.08 to 2.19 Å, where Ga had 4 S at 2.20 to 2.33 Å. At a charge of −1, it has 3 S at 2.17 to 2.43 Å, where Ga had 4 S at 2.20 to 2.33 Å, and lies 1.7 Å off the site.", "The following capture's numbers are only for information, and aren't settled, since one of its two states is never stable. At a charge of 0 the defect can capture a hole from the valence-band top, which frees 2.39 eV. The atoms then move, by 4.3 amu^½ Å in mass-weighted distance, and give 1.05 eV to phonons, so the emission peaks at 1.34 eV. Of that relaxation, 0.14 eV is the correction for the cell's size, mostly for the ions' polarisation beyond it. The motion and its forces are only those within the cell. By the forces that set off that motion, the phonons' mean energy is 33 meV, and so the Huang–Rhys factor is 32. That makes the band 0.44 eV wide at half its height in the cold, and 0.58 eV at 300 K. The two states' parabolas cross 0.43 eV up, which is the classical barrier to capture without light. Any error in HSE06's gap passes into these energies. This capture is at the level (+1/0), 2.39 eV above the valence-band top and 0.56 eV below the conduction-band bottom. That isn't among the levels above, since the state at a charge of 0 misses being stable by 0.06 eV where it comes nearest. In that state the electron traps itself. 31% of its orbital is on one Si, with 42% in all on three S nearby. The Si's 4 bonds to S, of 2.08 to 2.19 Å, lengthen by between 0.05 and 0.21 Å. The Si moves 0.20 Å relative to those neighbours.", "With the Fermi level at the valence-band top, the formation energy is 1.64 eV at a charge of 0. By these runs that charge is never stable.", "With the Fermi level less than 0.75 eV above the valence-band top its energy is below zero, so it would form until it had pushed the Fermi level back.", "Only the nearest neighbours are listed, so longer bonds may be left out. HSE06 often makes so wide a gap too narrow, by a few tenths of an eV or, in the widest, by over 2 eV, so levels may lie further from one edge or both than is given, and one just inside the true gap may be missed. The edges' error also passes into the formation energies of charged states, and of those with a shallow or localised carrier."]}, "run_times": {"this_property": ["Our DFT code, r²SCAN single point (10 atoms, 48 k-points): 10 s on 4 vCPUs (AMD EPYC).", "Our DFT code, HSE06 single point with band energies (10 atoms, 48 k-points, bands at 3 k-points): 65 s on 16 vCPUs (AMD EPYC).", "Our DFT code, r²SCAN single point with band energies (10 atoms, 100 k-points, bands at 4 k-points): 10 s on 4 vCPUs (AMD EPYC).", "Our DFT code, r²SCAN DFPT Γ-point phonons, permittivity and Born charges with their ground state (10 atoms, 72 k-points, further k-points of its own for the field's response): 42 s on 16 vCPUs (AMD EPYC).", "pydefect, finite-size charge corrections, 18 runs: 2 to 4 s each on 4 vCPUs, summing to 52 s.", "Its runs, timed or not, include those on the perfect crystal, and any on an element, but not those behind its hull of competing phases."]}}